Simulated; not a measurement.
{"formula": "Nb4C2SbP", "space_group": "P-6m2", "property": "relaxed structure and formation energy", "method": {"name": "r²SCAN", "program": "dft", "known_error": "On compounds other than oxides and halides in our tests, it missed measured formation enthalpies by 0.06 eV per atom and volumes by 1.6% on average. Its competing phases and elements may have used any of our builds. Put on one zero, their energies agreed within 0.13 meV per atom in nine of ten, but about one magnetic run in fifty ended in another state."}, "notes": ["A learned potential took the relaxation's first steps, and DFT finished it. No distortion of lower symmetry was looked for, except any that an order of spins or orbitals brings, so the crystal may be unstable against one.", "The values with spin–orbit coupling rest on a further run, with no atom moved. All the others leave it out.", "The hull is built from a list of measured and predicted phases of these elements, in the same method. Most of those were relaxed by a learned potential and then loosely by DFT, which in a few left the potential's cell as it was.", "In our tests the cohesive energies of 22 transition metals missed by 0.4 eV per atom on average, and a compound carries its elements' errors in proportion.", "The states at the Fermi level are averaged over about 0.1 eV.", "A label such as Nb1 counts that element's sites, in the structure's order.", "Our list of phases has no other structure of this formula, so none was compared."], "values": {"formation_energy_eV_per_atom": -0.689, "energy_above_hull_meV_per_atom": 45, "cohesive_energy_eV_per_atom": 6.55, "band_gap_eV": 0.0, "states_at_fermi_level_per_eV_per_atom": 0.46, "unenhanced_sommerfeld_coefficient_mJ_per_K2_per_mol_of_atoms": 1.08, "density_g_per_cm3": 7.7, "volume_Å3_per_atom": 14.78, "magnetic_order": "none", "formation_energy_with_spin_orbit_eV_per_atom": -0.689, "band_gap_with_spin_orbit_eV": 0.0, "states_at_fermi_level_with_spin_orbit_per_eV_per_atom": 0.46, "dimensions_of_bonding": 3, "is_polar": false, "nearest_neighbours_Å": {"Nb–C": 2.2, "Nb–P": 2.58, "Nb–Sb": 2.91}, "neighbours": {"Nb1": "3 C at 2.26 Å, 3 P at 2.58 Å and 10 Nb (3 at 2.97, 6 at 3.33 and 1 at 3.43 Å) [NbC₃P₃ octahedron, angles 80 to 95°]", "Nb2": "3 C at 2.20 Å, 3 Sb at 2.91 Å and 9 Nb (3 at 2.97 and 6 at 3.33 Å)", "C": "6 Nb (3 at 2.20 and 3 at 2.26 Å)", "Sb": "6 Nb at 2.91 Å and 6 Sb at 3.33 Å", "P": "6 Nb at 2.58 Å"}, "lowest_mixture_of_other_formulas": [{"formula": "Nb6C5", "space_group": "P3_112", "share_of_atoms": 0.445, "formation_energy_eV_per_atom": -0.702, "structure_is_by_analogy": true}, {"formula": "Nb3CP2", "space_group": "P6_3/mmc", "share_of_atoms": 0.287, "formation_energy_eV_per_atom": -0.986, "structure_is_from": "our own calculations"}, {"formula": "NbSb2", "space_group": "C2/m", "share_of_atoms": 0.188, "formation_energy_eV_per_atom": -0.319, "structure_is_from": "the Materials Project"}, {"formula": "Nb7P4", "space_group": "C2/m", "share_of_atoms": 0.081, "formation_energy_eV_per_atom": -0.972, "structure_is_from": "the Materials Project"}], "energy_above_that_mixture_meV_per_atom": 45}, "structure": {"cell": {"a": 3.327, "c": 12.336}, "sites": [["Nb", "2g", 0, 0, 0.3608], ["Nb", "2h", "1/3", "2/3", 0.1776], ["C", "2i", "2/3", "1/3", 0.2646], ["Sb", "1a", 0, 0, 0], ["P", "1d", "1/3", "2/3", 0.5]], "relaxed_in": "r²SCAN", "before_relaxation": {"source": "a calculated one from the Open Quantum Materials Database", "space_group": "P-6m2", "cell": {"a": 3.328, "c": 12.468}, "sites": [["Nb", "2g", 0, 0, 0.3612], ["Nb", "2h", "1/3", "2/3", 0.1777], ["C", "2i", "2/3", "1/3", 0.265], ["Sb", "1a", 0, 0, 0], ["P", "1d", "1/3", "2/3", 0.5]]}}, "notes_on_the_results": {"notes": ["Through its 3 C and 3 P, Nb1 shares a face with 1 Nb, edges with 9 Nb, and corners with 9 Nb (Nb–C/P–Nb 136 to 178°). Through its 3 C, Nb2 shares edges with 3 Nb, and corners with 9 Nb (Nb–C–Nb 98 to 178°). That count leaves out Sb.", "The formation energy is relative to bcc Nb, graphite, rhombohedral Sb and black P (measured enthalpies usually start from red P or else from white P, which lies higher).", "No lower state came from starting with parallel or opposed spins."]}, "run_times": {"relaxation_and_ground_state": ["The learned potential PET-MAD, first guess at the structure, which DFT may not use (8 atoms): 8 s on 4 vCPUs (AMD EPYC).", "r²SCAN single point, 10 runs: from 8 s (8 atoms, 363 k-points, light settings) to 66 s (16 atoms, 242 k-points, spin-polarised, light settings) on 4 vCPUs (Intel Xeon), summing to 3.5 min.", "r²SCAN single point, 2 runs (16 atoms, 288 k-points, spin-polarised, light settings): 30 to 37 s each on 16 vCPUs (Intel Xeon).", "r²SCAN relaxation (8 atoms, 363 k-points, 5 steps): 17 s on 4 vCPUs (Intel Xeon).", "r²SCAN single point with band energies (8 atoms, 576 k-points, bands at 184 k-points): 24 s on 4 vCPUs (Intel Xeon).", "r²SCAN single point with density of states (8 atoms, 243 k-points, 1,944-point k-mesh for the density of states): 21 s on 4 vCPUs (Intel Xeon).", "r²SCAN+SOC single point with density of states (8 atoms, 243 k-points, 1,944-point k-mesh for the density of states): 19 s on 16 vCPUs (Intel Xeon).", "Together these used 42 vCPU-minutes."]}}